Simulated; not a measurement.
{"formula": "TlSrVO4", "space_group": "P2_12_12_1", "property": "Raman spectrum", "method": {"name": "harmonic modes at Γ, from force constants, Born charges and Raman tensors by perturbation theory in r²SCAN, with Placzek's formula for a powder's areas at 532 nm and 300 K, off resonance", "program": "The DFT code, with our own scripts for the modes, their symmetries and their areas", "known_error": "In our tests on 40 insulators, half of 110 measured Raman lines were met within 1.4%, and nine in ten within 7%; the line of largest area was the one that is measured strongest in 8 of 10 crystals (whose spectra we took from memory), and no efficiency was set against a measured one."}, "notes": ["Strongest means of largest area. Widths aren't calculated, and a narrow line may stand taller.", "Only a few kinds of bond are examined in naming a mode's motion, so it may also stretch others.", "The vibrations are calculated without spin–orbit coupling, which can shift them with such heavy atoms.", "Stability away from Γ wasn't calculated.", "The remaining notes are on the crystal's structure and ground state.", "In our tests on thirteen oxides of pentavalent V, the gap in r²SCAN was from 13% narrower than the measured one to 30% wider, and more often wider."], "structure": {"cell": {"a": 5.863, "b": 7.572, "c": 10.01}, "sites": [["Tl", "4a", 0.0211, 0.0857, 0.422], ["Sr", "4a", 0.0234, 0.2508, 0.7949], ["V", "4a", 0.0155, 0.5319, 0.418], ["O", "4a", -0.001, 0.4486, 0.5776], ["O", "4a", 0.069, 0.7517, 0.4357], ["O", "4a", 0.238, 0.9923, 0.1643], ["O", "4a", 0.2459, 0.4504, 0.3329]], "relaxed_in": "r²SCAN", "starting_structure": "a measured one from the Crystallography Open Database"}, "values": {"lines_allowed_by_symmetry": 81, "strongest_line_cm-1": 847, "strongest_line_percent_of_area": 33, "strongest_line_efficiency_1e-9_per_cm_per_sr": 380, "total_efficiency_1e-9_per_cm_per_sr": 1200, "lines": [{"frequency_cm-1": 43, "symmetry": "A", "area_percent_of_strongest": null, "kinetic_energy_and_motion": "Tl 94%"}, {"frequency_cm-1": 46, "symmetry": "A", "area_percent_of_strongest": null, "kinetic_energy_and_motion": "Tl 94%"}, {"frequency_cm-1": 47, "symmetry": "B1", "area_percent_of_strongest": null, "kinetic_energy_and_motion": "Tl 94%"}, {"frequency_cm-1": 49, "symmetry": "B3", "area_percent_of_strongest": null, "kinetic_energy_and_motion": "Tl 95%"}, {"frequency_cm-1": 49, "symmetry": "B2", "area_percent_of_strongest": null, "kinetic_energy_and_motion": "Tl 95%"}, {"frequency_cm-1": 51, "symmetry": "B1", "area_percent_of_strongest": 1, "kinetic_energy_and_motion": "Tl 86%"}, {"frequency_cm-1": 56, "symmetry": "B2", "area_percent_of_strongest": 4, "kinetic_energy_and_motion": "Tl 97%"}, {"frequency_cm-1": 59, "symmetry": "A", "area_percent_of_strongest": 10, "kinetic_energy_and_motion": "Tl 92%"}, {"frequency_cm-1": 60, "symmetry": "B3", "area_percent_of_strongest": 1, "kinetic_energy_and_motion": "Tl 86%"}, {"frequency_cm-1": 68, "symmetry": "B3", "area_percent_of_strongest": "<1", "kinetic_energy_and_motion": "Tl 56%, Sr 19%, O 17%"}, {"frequency_cm-1": 70, "symmetry": "B1", "area_percent_of_strongest": "<1", "kinetic_energy_and_motion": "Tl 50%, O 19%, Sr 18%"}, {"frequency_cm-1": 76, "symmetry": "B1", "area_percent_of_strongest": 2, "kinetic_energy_and_motion": "Sr 55%, O 23%, V 16%"}, {"frequency_cm-1": 81, "symmetry": "A", "area_percent_of_strongest": 14, "kinetic_energy_and_motion": "Sr 53%, O 34%"}, {"frequency_cm-1": 87, "symmetry": "B2", "area_percent_of_strongest": "<1", "kinetic_energy_and_motion": "Tl 50%, Sr 32%"}, {"frequency_cm-1": 92, "symmetry": "A", "area_percent_of_strongest": 4, "kinetic_energy_and_motion": "Sr 65%, O 21%"}, {"frequency_cm-1": 93, "symmetry": "B2", "area_percent_of_strongest": 2, "kinetic_energy_and_motion": "Sr 81%"}, {"frequency_cm-1": 95, "symmetry": "A", "area_percent_of_strongest": "<1", "kinetic_energy_and_motion": "Sr 73%, O 20%"}, {"frequency_cm-1": 110, "symmetry": "A", "area_percent_of_strongest": 2, "kinetic_energy_and_motion": "O 68%, V 23%; shifts VO₄ groups"}, {"frequency_cm-1": 116, "symmetry": "B2", "area_percent_of_strongest": 1, "kinetic_energy_and_motion": "Sr 83%"}, {"frequency_cm-1": 119, "symmetry": "B3", "area_percent_of_strongest": "<1", "kinetic_energy_and_motion": "O 70%, Sr 21%; turns VO₄ groups"}, {"frequency_cm-1": 121, "symmetry": "B1", "area_percent_of_strongest": "<1", "kinetic_energy_and_motion": "O 69%, V 22%"}, {"frequency_cm-1": 125, "symmetry": "B2", "area_percent_of_strongest": 13, "kinetic_energy_and_motion": "O 50%, V 29%, Sr 20%; shifts VO₄ groups"}, {"frequency_cm-1": 129, "symmetry": "A", "area_percent_of_strongest": 4, "kinetic_energy_and_motion": "O 48%, V 28%, Sr 24%; shifts VO₄ groups"}, {"frequency_cm-1": 129, "symmetry": "B3", "area_percent_of_strongest": "<1", "kinetic_energy_and_motion": "O 61%, Sr 19%, V 19%"}, {"frequency_cm-1": 134, "symmetry": "B2", "area_percent_of_strongest": 4, "kinetic_energy_and_motion": "O 94%; turns VO₄ groups"}, {"frequency_cm-1": 135, "symmetry": "B3", "area_percent_of_strongest": "<1", "kinetic_energy_and_motion": "Sr 52%, O 37%"}, {"frequency_cm-1": 136, "symmetry": "B1", "area_percent_of_strongest": "<1", "kinetic_energy_and_motion": "O 60%, Sr 22%, V 16%"}, {"frequency_cm-1": 143, "symmetry": "A", "area_percent_of_strongest": 2, "kinetic_energy_and_motion": "O 58%, Sr 32%"}, {"frequency_cm-1": 143, "symmetry": "B2", "area_percent_of_strongest": "<1", "kinetic_energy_and_motion": "O 78%, V 16%; turns VO₄ groups"}, {"frequency_cm-1": 144, "symmetry": "B3", "area_percent_of_strongest": "<1", "kinetic_energy_and_motion": "O 69%, Sr 18%; turns VO₄ groups"}, {"frequency_cm-1": 145, "symmetry": "B1", "area_percent_of_strongest": "<1", "kinetic_energy_and_motion": "O 42%, Sr 39%, V 16%"}, {"frequency_cm-1": 149, "symmetry": "B3", "area_percent_of_strongest": "<1", "kinetic_energy_and_motion": "Sr 60%, O 33%"}, {"frequency_cm-1": 156, "symmetry": "A", "area_percent_of_strongest": 1, "kinetic_energy_and_motion": "O 75%, Sr 16%; turns VO₄ groups"}, {"frequency_cm-1": 159, "symmetry": "B3", "area_percent_of_strongest": "<1", "kinetic_energy_and_motion": "Sr 53%, O 43%"}, {"frequency_cm-1": 160, "symmetry": "B1", "area_percent_of_strongest": "<1", "kinetic_energy_and_motion": "Sr 44%, O 39%"}, {"frequency_cm-1": 161, "symmetry": "B2", "area_percent_of_strongest": "<1", "kinetic_energy_and_motion": "Sr 42%, O 32%, V 25%"}, {"frequency_cm-1": 163, "symmetry": "A", "area_percent_of_strongest": 4, "kinetic_energy_and_motion": "O 49%, Sr 26%, V 23%"}, {"frequency_cm-1": 168, "symmetry": "B1", "area_percent_of_strongest": "<1", "kinetic_energy_and_motion": "O 84%; turns VO₄ groups"}, {"frequency_cm-1": 171, "symmetry": "B3", "area_percent_of_strongest": "<1", "kinetic_energy_and_motion": "O 54%, V 35%; shifts VO₄ groups"}, {"frequency_cm-1": 173, "symmetry": "B1", "area_percent_of_strongest": "<1", "kinetic_energy_and_motion": "O 50%, Sr 45%"}, {"frequency_cm-1": 174, "symmetry": "B2", "area_percent_of_strongest": 2, "kinetic_energy_and_motion": "O 87%; turns VO₄ groups"}, {"frequency_cm-1": 177, "symmetry": "A", "area_percent_of_strongest": "<1", "kinetic_energy_and_motion": "O 92%; turns VO₄ groups"}, {"frequency_cm-1": 187, "symmetry": "B1", "area_percent_of_strongest": "<1", "kinetic_energy_and_motion": "O 67%, Sr 28%; turns VO₄ groups"}, {"frequency_cm-1": 198, "symmetry": "B3", "area_percent_of_strongest": "<1", "kinetic_energy_and_motion": "O 60%, V 24%, Sr 16%"}, {"frequency_cm-1": 204, "symmetry": "B2", "area_percent_of_strongest": "<1", "kinetic_energy_and_motion": "O 69%, V 28%; shifts VO₄ groups"}, {"frequency_cm-1": 305, "symmetry": "B1", "area_percent_of_strongest": 19, "kinetic_energy_and_motion": "O 93%; bends VO₄ groups"}, {"frequency_cm-1": 306, "symmetry": "A", "area_percent_of_strongest": 2, "kinetic_energy_and_motion": "O 96%; bends VO₄ groups"}, {"frequency_cm-1": 313, "symmetry": "B2", "area_percent_of_strongest": 14, "kinetic_energy_and_motion": "O 94%; bends VO₄ groups"}, {"frequency_cm-1": 314, "symmetry": "B3", "area_percent_of_strongest": 2, "kinetic_energy_and_motion": "O 99%; bends VO₄ groups"}, {"frequency_cm-1": 315, "symmetry": "A", "area_percent_of_strongest": 15, "kinetic_energy_and_motion": "O 96%; bends VO₄ groups"}, {"frequency_cm-1": 324, "symmetry": "B1", "area_percent_of_strongest": "<1", "kinetic_energy_and_motion": "O 84%, V 16%; bends VO₄ groups"}, {"frequency_cm-1": 329, "symmetry": "A", "area_percent_of_strongest": 2, "kinetic_energy_and_motion": "O 79%, V 20%; bends VO₄ groups"}, {"frequency_cm-1": 330, "symmetry": "B2", "area_percent_of_strongest": 3, "kinetic_energy_and_motion": "O 86%; bends VO₄ groups"}, {"frequency_cm-1": 334, "symmetry": "B3", "area_percent_of_strongest": 7, "kinetic_energy_and_motion": "O 90%; bends VO₄ groups"}, {"frequency_cm-1": 347, "symmetry": "B3", "area_percent_of_strongest": 4, "kinetic_energy_and_motion": "O 87%; bends VO₄ groups"}, {"frequency_cm-1": 350, "symmetry": "B2", "area_percent_of_strongest": 1, "kinetic_energy_and_motion": "O 90%; bends VO₄ groups"}, {"frequency_cm-1": 363, "symmetry": "B1", "area_percent_of_strongest": 5, "kinetic_energy_and_motion": "O 89%; bends VO₄ groups"}, {"frequency_cm-1": 367, "symmetry": "A", "area_percent_of_strongest": 3, "kinetic_energy_and_motion": "O 79%, V 21%; bends VO₄ groups"}, {"frequency_cm-1": 374, "symmetry": "B3", "area_percent_of_strongest": 2, "kinetic_energy_and_motion": "O 80%, V 19%; bends VO₄ groups"}, {"frequency_cm-1": 382, "symmetry": "B2", "area_percent_of_strongest": "<1", "kinetic_energy_and_motion": "O 82%, V 18%; bends VO₄ groups"}, {"frequency_cm-1": 383, "symmetry": "B1", "area_percent_of_strongest": "<1", "kinetic_energy_and_motion": "O 79%, V 20%; bends VO₄ groups"}, {"frequency_cm-1": 390, "symmetry": "B3", "area_percent_of_strongest": "<1", "kinetic_energy_and_motion": "O 81%, V 18%; bends VO₄ groups"}, {"frequency_cm-1": 391, "symmetry": "A", "area_percent_of_strongest": 2, "kinetic_energy_and_motion": "O 80%, V 19%; bends VO₄ groups"}, {"frequency_cm-1": 393, "symmetry": "B2", "area_percent_of_strongest": "<1", "kinetic_energy_and_motion": "O 81%, V 19%; bends VO₄ groups"}, {"frequency_cm-1": 404, "symmetry": "B1", "area_percent_of_strongest": "<1", "kinetic_energy_and_motion": "O 82%, V 17%; bends VO₄ groups"}, {"frequency_cm-1": 773, "symmetry": "B1", "area_percent_of_strongest": "<1", "kinetic_energy_and_motion": "O 64%, V 36%; stretches V–O antisymmetrically"}, {"frequency_cm-1": 775, "symmetry": "A", "area_percent_of_strongest": 1, "kinetic_energy_and_motion": "O 64%, V 36%; stretches V–O antisymmetrically"}, {"frequency_cm-1": 781, "symmetry": "B3", "area_percent_of_strongest": "<1", "kinetic_energy_and_motion": "O 64%, V 36%; stretches V–O antisymmetrically"}, {"frequency_cm-1": 783, "symmetry": "B2", "area_percent_of_strongest": 2, "kinetic_energy_and_motion": "O 65%, V 35%; stretches V–O antisymmetrically"}, {"frequency_cm-1": 786, "symmetry": "A", "area_percent_of_strongest": 7, "kinetic_energy_and_motion": "O 65%, V 35%; stretches V–O antisymmetrically"}, {"frequency_cm-1": 789, "symmetry": "B2", "area_percent_of_strongest": "<1", "kinetic_energy_and_motion": "O 69%, V 31%; stretches V–O antisymmetrically"}, {"frequency_cm-1": 792, "symmetry": "B1", "area_percent_of_strongest": "<1", "kinetic_energy_and_motion": "O 66%, V 34%; stretches V–O antisymmetrically"}, {"frequency_cm-1": 804, "symmetry": "B3", "area_percent_of_strongest": "<1", "kinetic_energy_and_motion": "O 66%, V 34%; stretches V–O antisymmetrically"}, {"frequency_cm-1": 810, "symmetry": "B1", "area_percent_of_strongest": "<1", "kinetic_energy_and_motion": "O 70%, V 30%; stretches V–O antisymmetrically"}, {"frequency_cm-1": 811, "symmetry": "A", "area_percent_of_strongest": 35, "kinetic_energy_and_motion": "O 67%, V 33%; stretches V–O antisymmetrically"}, {"frequency_cm-1": 830, "symmetry": "B3", "area_percent_of_strongest": "<1", "kinetic_energy_and_motion": "O 73%, V 27%; stretches V–O antisymmetrically"}, {"frequency_cm-1": 842, "symmetry": "B2", "area_percent_of_strongest": "<1", "kinetic_energy_and_motion": "O 93%; stretches V–O"}, {"frequency_cm-1": 847, "symmetry": "A", "area_percent_of_strongest": 100, "kinetic_energy_and_motion": "O 99%; stretches V–O symmetrically"}, {"frequency_cm-1": 849, "symmetry": "B3", "area_percent_of_strongest": "<1", "kinetic_energy_and_motion": "O 92%; stretches V–O"}, {"frequency_cm-1": 850, "symmetry": "B1", "area_percent_of_strongest": "<1", "kinetic_energy_and_motion": "O 97%; stretches V–O symmetrically"}, {"frequency_cm-1": 866, "symmetry": "B2", "area_percent_of_strongest": "<1", "kinetic_energy_and_motion": "O 74%, V 26%; stretches V–O antisymmetrically"}], "optical_modes_by_where_symmetry_allows_them": {"Raman": "21A", "Raman and infrared": "20B1 + 20B2 + 20B3"}, "mean_electronic_permittivity": 4.18}, "ground_state": {"method": "r²SCAN", "program": "dft", "energy_above_hull_meV_per_atom": 0, "magnetic_order": "none"}, "notes_on_the_results": {"notes": ["Its lines under 50 cm⁻¹ aren't counted among the strongest, in the shares or in the efficiencies. They lie close to the laser's own line, and their areas go nearly as the inverse square of an unsure frequency. As calculated, and in percent of the strongest line above 50 cm⁻¹, those areas are under 1 at 43, 46 at 46, under 1 at 47, 2 at 49 and 50 at 49 cm⁻¹.", "In the vibration at 847 cm⁻¹, with the largest move of an atom taken as 0.1 Å, the first-order changes of length include +0.06 to +0.11 Å for V–O (1.70 to 1.73 Å long, and changing most at 1.71) and −0.10 to 0.00 Å for Sr–O (2.57 to 2.77 Å long, and changing most at 2.57).", "For the three strongest lines above 50 cm⁻¹, the sites with at least 15% of the kinetic energy are: O4 (39%), O1 (24%), O3 (18%) and O2 (18%) in the A line at 847 cm⁻¹; O2 (55%) and V (33%) in the A line at 811 cm⁻¹; O1 (36%), O3 (28%) and O4 (26%) in the B1 line at 305 cm⁻¹. An element's sites are numbered in the structure's order.", "Polar modes are given at their transverse frequencies, with only the Raman area that is scattered within about 15 cm⁻¹ of those. Their longitudinal and oblique waves scatter at other frequencies, up to 893 cm⁻¹, and are left out of the lines, the total and the shares."]}, "run_times": {"this_property": ["r²SCAN DFPT Γ-point phonons, permittivity and Born charges with their ground state (28 atoms, 24 k-points, further k-points of its own for the field's response): 96 s on 16 vCPUs (AMD EPYC).", "r²SCAN DFPT Raman tensors and χ⁽²⁾ with their ground state (28 atoms, 12 k-points, 36-point k-mesh for the density and further k-points of its own for the field's response): 4.2 min on 16 vCPUs (Intel Xeon).", "Together these used 93 vCPU-minutes."]}}